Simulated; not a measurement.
{"formula": "Ba2TiS4", "space_group": "Pnma", "property": "surface energy and band edges", "of": {"face": "(0 1 0)", "termination": "S, with Ba2TiS2 at 1.77 Å beneath it as cut"}, "method": {"name": "r²SCAN+rVV10 on a slab, with HSE06 for the band edges that are marked so", "program": "dft", "known_error": "In our tests on ten faces, ionisation energies were on average 0.4 eV off in HSE06 and 0.8 in r²SCAN, and up to 1.1 and 1.7 too low (MgO), and seven faces' affinities 0.3 and 0.4 eV off on average, and up to 0.9 and 1.2; the surface energy is untested."}, "notes": ["The band edges are the crystal's own, and leave out the face's states in the gap.", "The cut isn't flat, but goes round some atoms.", "The cut breaks 17.9 Ba–S (3.23 to 3.57 Å) bonds per nm², for the two new faces together.", "The slab is bare and stoichiometric. A learned potential (PET-OMat) chose its cut and starting positions, from which r²SCAN+rVV10 relaxed it, with its middle held. A reconstruction may have been missed.", "The remaining notes are on the crystal's structure and ground state.", "The gap in r²SCAN+rVV10 is typically 20 to 30% too narrow, by our tests."], "caution": "The crystal's structure or ground state is in some doubt; see the notes after the results.", "structure": {"cell": {"a": 9.083, "b": 6.815, "c": 12.329}, "sites": [["Ba", "4c", 0.0246, 0.25, 0.1734], ["Ba", "4c", 0.367, 0.25, 0.9168], ["Ti", "4c", 0.2721, 0.25, 0.5737], ["S", "4c", 0.0187, 0.25, 0.9067], ["S", "4c", 0.1927, 0.25, 0.4009], ["S", "8d", 0.1672, 0.5096, 0.6503]], "relaxed_in": "r²SCAN+rVV10", "starting_structure": "a measured one from the Crystallography Open Database", "slab": {"atoms": 84, "thickness_A": 20.4, "surface_cell": {"a": 9.08, "b": 12.33, "gamma": 90.0}}}, "values": {"surface_energy_J_per_m2": 0.5, "ionisation_energy_eV": 5.95, "electron_affinity_eV": 3.55, "ionisation_energy_hse06_eV": 6.26, "electron_affinity_hse06_eV": 3.31, "gap_at_face_eV": 2.26, "filled_surface_states_above_valence_top_eV": 0.14, "tensile_surface_stress_averaged_over_directions_N_per_m": 0.0, "outer_atoms_move_out_from_slab_middle_A": {"S": -0.11}}, "ground_state": {"method": "r²SCAN+rVV10", "program": "dft", "energy_above_hull_meV_per_atom": 0, "magnetic_order": "none"}, "notes_on_the_results": {"notes": ["The remaining notes are on the crystal's structure and ground state.", "Learned potentials relaxed some other structures of this formula and put them higher, and DFT didn't calculate them, so one may still be lower."]}, "run_times": {"this_property": ["The learned potential PET-OMat, first guess at the structure, which DFT may not use (28 atoms): 11 s on 4 vCPUs (AMD EPYC).", "The learned potential PET-OMat, screening and relaxations of candidate slabs, 4 runs: from 89 s (at most 128 atoms, 1 face) to 8.0 min (at most 128 atoms, 13 faces) on 16 vCPUs (AMD EPYC), summing to 16 min.", "r²SCAN+rVV10 relaxation in a fixed cell, 8 runs (cell with vacuum): from 23 s (28 atoms, 6 k-points, 4 steps) to 2.6 min (84 atoms, 6 k-points, 5 steps) on 16 vCPUs (AMD EPYC), summing to 9.3 min.", "r²SCAN+rVV10 single point, 5 runs (28 atoms): from 20 s (18 k-points) to 43 s (9 k-points, cell with vacuum) on 4 vCPUs (AMD EPYC), summing to 2.2 min.", "r²SCAN+rVV10 single point, 10 runs (cell with vacuum): from 16 s (56 atoms, 2 k-points) to 50 s (84 atoms, 6 k-points) on 16 vCPUs (AMD EPYC), summing to 5.3 min.", "r²SCAN+rVV10 single point with band energies, 4 runs (cell with vacuum): from 85 s (56 atoms, 9 k-points, bands at 14 k-points) to 3.0 min (84 atoms, 6 k-points, bands at 14 k-points) on 16 vCPUs (AMD EPYC), summing to 8.0 min.", "r²SCAN+rVV10 single point with band energies, 2 runs (28 atoms, bands at 1 k-point): 19 s (12 k-points) and 22 s (18 k-points) on 4 vCPUs (AMD EPYC).", "HSE06 single point with band energies (28 atoms, 18 k-points, bands at 1 k-point): 36 s on 32 vCPUs (AMD EPYC).", "HSE06 single point, 4 runs (cell with vacuum): from 4.9 min (28 atoms, 4 k-points) to 13 min (56 atoms, 2 k-points) on 16 vCPUs (AMD EPYC), summing to 40 min.", "Together these used 21 vCPU-hours.", "These runs were for 4 cuts of its faces together."]}}